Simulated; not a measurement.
{"formula": "FeRhTeO6", "space_group": "P4_2nm", "property": "magnetic ordering temperature, exchange couplings and magnons", "method": {"name": "r²SCAN+U (U = 2.5 eV on Fe) fit to collinear orders' energies, with a classical Monte Carlo", "program": "The DFT code and UppASD 6.0.2", "known_error": "On oxides and fluorides with a U it was mostly too low, and came within a quarter of the measured ordering temperature for 7 of 9 in our first test but only 1 of 11 in a second, where it gave 0.1 to 2 times the measured one, and it was far too high for a ferromagnetic iodide."}, "notes": ["These values belong to the calculated collinear order, which may well not be the real one, and another order would have others.", "The couplings are from the energies of collinear orders, with the relaxed crystal held. 14 runs were made, in cells of up to 36 atoms. The k-meshes have 24 to 75 points.", "The model leaves out anisotropy, which can hold a collinear order against a small gain.", "The Curie–Weiss temperature is much rougher than an ordering temperature, and can have the wrong sign where couplings compete.", "A coupling's neighbours are the number of such pairs that an atom of its first site has, on average.", "With the same couplings, quantum spins S would have mean-field and Curie–Weiss temperatures (S + 1)/S times as large as these classical ones.", "With a U the couplings and magnons may still be too strong. Classical spins order too low, which can hide that in the temperature.", "The values leave out spin–orbit coupling.", "The remaining notes are on the crystal's structure and ground state.", "In our tests on oxides, the gap in r²SCAN with a U missed measured ones by 0.5 eV on average, and was about as often too wide as too narrow.", "r²SCAN+U can choose the wrong magnetic order, or give one to a crystal that really has none."], "caution": "Some of these results are doubtful; see the notes after them.", "values": {"neel_temperature_K": null, "mean_field_temperature_K": null, "curie_weiss_temperature_K": -88, "model_keeps_the_order": false, "magnon_bandwidth_meV": null, "mean_spins_with_what_they_induce_μB": {"Fe": 5.0}, "chief_couplings": [{"pair": "Fe–Fe", "distance_Å": 4.62, "neighbours": 4, "spins": "half opposed", "J_meV": -1.04}, {"pair": "Fe–Fe", "distance_Å": 5.63, "neighbours": 4, "spins": "half opposed", "J_meV": -1.48}, {"pair": "Fe–Fe", "distance_Å": 5.63, "neighbours": 4, "spins": "half opposed", "J_meV": -0.07}, {"pair": "Fe–Fe", "distance_Å": 6.53, "neighbours": 2, "spins": "opposed", "J_meV": -6.27}, {"pair": "Fe–Fe", "distance_Å": 9.19, "neighbours": 2, "spins": "parallel", "J_meV": 0.07}]}, "structure": {"cell": {"a": 4.616, "c": 9.185}, "sites": [["Fe", "2a", 0, 0, 0], ["Rh", "2a", 0, 0, 0.33], ["Te", "2a", 0, 0, 0.6652], ["O", "4c", 0.1901, 0.1901, 0.8272], ["O", "4c", 0.1917, 0.1917, 0.503], ["O", "4c", 0.2019, 0.2019, 0.1613]], "relaxed_in": "r²SCAN+U (U = 2.5 eV on Fe)", "starting_structure": "a calculated one from the Alexandria database"}, "ground_state": {"method": "r²SCAN+U", "program": "dft", "energy_above_hull_meV_per_atom": 0, "magnetic_order": "antiferromagnetic"}, "notes_on_the_results": {"notes": ["They are fitted to E = −Σ J e·e over pairs of unit vectors, so a positive J favours parallel spins. There are 5 couplings, out to 9.2 Å, which take in those of longer bonds. The fit has no separate term for 3 bonds within that reach. The fit misses the energies by 0.06 meV per spin, where those energies span 18 meV per spin.", "All of one atom's couplings add up to: Fe +12.7 meV. In such a sum each counts as positive where it favours this order. In the model, parallel spins lie 18 meV per spin above this order, with the structure held.", "Cooled in UppASD, the model ends in a spiral or canted state, 0.19 meV per spin below this order. That gain is 2.9% of the cooled state's energy. In that state the Fe–Fe pairs at 5.63 Å that are parallel in this order have a mean cosine of −0.12, and the Fe–Fe pairs at 5.63 Å that are opposed in this order have a mean cosine of −0.12.", "In a classical Monte Carlo (UppASD) the cooled state orders at 7.0 K, against 51 K in mean field. Since that state isn't the collinear order that was calculated, neither of its temperatures is given as a value. Many other orders have almost the same energy, and the order in which the simulated sample began may only be frozen in, so the Monte Carlo's figure is an upper bound."]}, "run_times": {"this_property": ["r²SCAN+U single point, 5 runs (36 atoms, spin-polarised): from 22 s (24 k-points) to 28 s (32 k-points) on 16 vCPUs (AMD EPYC), summing to 2.1 min.", "r²SCAN+U single point, 9 runs (spin-polarised): from 26 s (18 atoms, 75 k-points) to 46 s (36 atoms, 36 k-points) on 4 vCPUs (AMD EPYC), summing to 6.0 min.", "UppASD, classical Heisenberg Monte Carlo temperature scan with the model's ground state (4 spins and 32 couplings per cell, supercells of some thousands of spins): 28 s on 16 vCPUs (Intel Xeon).", "Together these used 66 vCPU-minutes."]}}